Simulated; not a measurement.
{"formula": "VFe4Pd", "space_group": "F-43m", "property": "electric field gradients and quadrupole couplings", "method": {"name": "r²SCAN", "program": "dft", "known_error": "In our tests on 74 crystals, none a known magnet or with a U, 83 quadrupole couplings lay typically 10% from the measured ones, but small ones can be far off, and in four salts with nearly degenerate d orbitals Fe's Mössbauer splittings were mostly 1.6 to 3 times too large."}, "notes": ["The gradients are for atoms at rest. Vzz is the tensor's principal value of largest size.", "The gradients are those of the magnetic state, whose order, uneven filling of the orbitals or slight distortion can give a site a gradient or an asymmetry that the structure's symmetry forbids. Where it makes a site's atoms differ, the largest is given.", "The remaining notes are on the crystal's structure and ground state.", "r²SCAN puts the magnetic metals Cr, Fe and Co too low in energy beside many of their compounds, so one that has been made can seem unstable, most of all where that element is among its competing phases.", "r²SCAN can give a metal moments that are too large, or that the real one lacks, and can choose the wrong order."], "values": {"sites": {"V": {"Vzz_1e21_V_per_m2": 0.0}, "Fe": {"Vzz_1e21_V_per_m2": -7.44, "asymmetry": 0.0, "Vzz_axis": "along ⟨111⟩"}, "Pd": {"Vzz_1e21_V_per_m2": 0.0}}}, "structure": {"cell": {"a": 6.768}, "sites": [["V", "4a", 0, 0, 0], ["Fe", "16e", 0.6258, 0.6258, 0.6258], ["Pd", "4c", 0.25, 0.25, 0.25]], "relaxed_in": "r²SCAN", "starting_structure": "a calculated one from the Alexandria database"}, "ground_state": {"method": "r²SCAN", "program": "dft", "energy_above_hull_meV_per_atom": 90, "magnetic_order": "ferrimagnetic"}, "notes_on_the_results": {"notes": ["Among the atoms of Fe, Vzz lies along 4 different directions.", "By Löwdin's projections, Fe's d orbitals hold 6.76 electrons, and dxy + dx²−y² − (dxz + dyz)/2 − dz² is −0.18, with z along the axis of Vzz. These counts move charge from anions to cations, so they compare only between sites with like neighbours, and to about 0.03 electron. A positive imbalance makes Vzz more positive, but uneven p orbitals, which aren't counted, often outweigh it."]}, "run_times": {"this_property": ["r²SCAN single point with electric field gradients, 2 runs (6 atoms, spin-polarised): 88 s (13×13×13 k-mesh) and 2.9 min (17×17×17 k-mesh) on 4 vCPUs (Intel Xeon).", "r²SCAN single point (6 atoms, 11×11×11 k-mesh, spin-polarised): 78 s on 4 vCPUs (Intel Xeon).", "Together these used 23 vCPU-minutes."]}}